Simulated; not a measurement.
{"formula": "Na3Ho2ErS6", "space_group": "C2/m", "property": "refractive index and optical absorption", "method": {"name": "r²SCAN by independent particles, moved to HSE06's gap, without excitons, local fields, phonons or spin–orbit coupling", "program": "our DFT code", "known_error": "We have no test with 4f electrons held in the core, and in our tests on 54 other crystals with direct gaps over 1.2 eV, it missed the refractive index measured below the gap by 3% on average."}, "notes": ["The 4f electrons of Ho and Er are held in the core, so every transition from or to them is missing, and the real crystal can absorb light below these onsets.", "The onsets share the error of HSE06's gap. In our tests on six semiconductors with 4f electrons in the core, HSE06's gap was narrower than the measured one, mostly an edge of absorption, by 0.35 eV on average and by up to 0.6.", "Coordinates of k are in the reciprocal axes of the conventional cell.", "The remaining notes are on the crystal's structure and ground state.", "Ho and Er are calculated as trivalent, with their 4f electrons held in the core, so those moments and levels are left out. Their PAW files are pslibrary's, regenerated with an added f projector that was set by agreement with VASP.", "The gap in r²SCAN is usually too narrow, but the 4f levels that are left out, above all Pr's and Tb's, can really lie inside a wide gap, and make the real one narrower still."], "values": {"refractive_index_at_long_wavelengths": 2.21, "electronic_permittivity": 4.88, "refractive_index_at_589_nm": 2.31, "refractive_index_at_589_nm_by_polarisation": {"perpendicular to the ab plane": 2.22, "along a": 2.36, "along b": 2.36}, "birefringence_at_long_wavelengths": 0.112, "birefringence_at_589_nm": 0.139, "abbe_number": 16, "onset_of_direct_absorption_at_1_per_μm_eV": 4.09, "onset_above_band_gap_eV": 0.86, "onset_of_direct_absorption_at_10_per_μm_eV": 4.15, "direct_absorption_at_589_nm_per_μm": 0, "efficiency_of_an_ideal_solar_cell_0.5_μm_thick_by_direct_absorption_percent": 0.0}, "structure": {"cell": {"a": 6.829, "b": 11.83, "c": 6.993, "beta": 109}, "sites": [["Na", "2a", 0, 0, 0], ["Na", "4g", 0, 0.3333, 0], ["Ho", "4h", 0, 0.1666, 0.5], ["Er", "2d", 0, 0.5, 0.5], ["S", "4i", 0.2434, 0, 0.7269], ["S", "8j", 0.2418, 0.3339, 0.7269]], "relaxed_in": "r²SCAN", "starting_structure": "a calculated one from the Alexandria database"}, "ground_state": {"method": "r²SCAN", "program": "our DFT code", "energy_above_hull_meV_per_atom": 0, "magnetic_order_without_4f_moments": "none"}, "notes_on_the_results": {"notes": ["Every transition is moved up by 0.57 eV, which makes the least direct gap 3.64 eV, as in HSE06. The band gap in HSE06 is 3.23 eV, and without phonons nothing is absorbed between the two.", "The transition across r²SCAN's least direct gap, at a point near k = (0, 0.86, 0.01), is forbidden or nearly so: its Kane energy 2|p|²/m is under 0.01 eV. The first transition at that point whose mean Kane energy is 1 eV or more lies 0.60 eV higher.", "Direct absorption that is under 1 per μm, but can still matter in a thick piece, begins at the least direct gap of 3.64 eV.", "The polarisations' onsets lie close together: their spread, from where one reaches 1 per μm to where all do, is 0.03 eV.", "Up to 11 eV, the mean ε₂, smoothed by 0.1 eV, has peaks of 9.0 at 4.7 eV and 9.6 at 7.4 eV."]}, "run_times": {"this_property": ["Our DFT code, HSE06 single point with band energies (12 atoms, 36 k-points, bands at 4 k-points): 1.8 min on 16 vCPUs (Intel Xeon).", "Our DFT code, r²SCAN single point with independent-particle optics (12 atoms, 4×4×4 k-mesh, 114 bands, k·p interpolation between the k-points): 2.3 min on 4 vCPUs (Intel Xeon).", "Our DFT code, r²SCAN single point with independent-particle optics (12 atoms, 4×4×4 k-mesh, 1 k-point for the optics, 39 empty bands): 30 s on 4 vCPUs (Intel Xeon).", "Together these used 40 vCPU-minutes."]}}